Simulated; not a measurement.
{"material": "amorphous In₂Ga₂ZnO₇", "nominal_atomic_percent": {"Ga": 16.67, "In": 16.67, "O": 58.33, "Zn": 8.33}, "how_its_cells_were_made": "The learned potential PET-MAD-S 1.6 cooled 6 melts of about 102 atoms (starting temperature 3100 to 3500 K) at 69 to 77 K/ps, with its pressure corrected to DFT's, to 45% of their starting temperature, and then to 300 K in a few ps. VASP, in r²SCAN+rVV10 without spin, then relaxed each glass's atoms and volume at 0 K. Springs kept the hot anions from pairing. So fast a quench leaves more disorder than a real glass has, and the composition may really crystallise or unmix.", "cells": 6, "density": {"method": "The volume that VASP's r²SCAN+rVV10 gave after the learned potential's quench.", "known_error": "It was 4% from the measured density (root mean square) in 45 oxide glasses and dense films.", "g_per_cm3": 6.03}, "thermal_conductivity": {"method": "Calculated by the harmonic theory of Allen and Feldman, in r²SCAN+rVV10 without spin, by our plane-wave PAW DFT code. That relaxed each cell's atoms again at its volume, to 0.003 eV/Å, and found its force constants by perturbation theory, at 500 eV and Γ. They were interpolated to 4×4×4 wavevectors, with the long-ranged forces of the Born charges. A mode's diffusivity sums its couplings to the others by the heat flux, and we gave that sum's delta function a Gaussian's standard deviation of 0.97 to 1 meV, which is four spacings of the lower half of the modes. The modes have Bose–Einstein statistics, and the structure is frozen at every temperature. Anharmonicity, the long free paths of sound waves, any electrons' heat and a film's interfaces are left out.", "known_error": "It usually reads low, and it failed its check on films. For about 55 bulk oxide glasses at room temperature, it gave a median 0.8 of the measured value, and 0.65 to 1.1 for eight in ten. About a quarter of those were measured as diffusivities, which we multiplied by our own heat capacities. For 19 oxide and nitride films the median was 0.8 too, but that range was 0.5 to 1.6, and it predicted the changes between one laboratory's films no better than assuming none. In–Zn and In–Ga–Zn oxides read 0.45 to 0.75, and no oxide of Hf or Zr could be checked. Other temperatures are nearly unchecked, and the cold values can be much lower still, as Si₃N₄'s was at 100 K.", "numerical_tests": "In tests on three to fourteen oxide cells each, other k-points, a higher cutoff or HSE06 moved the value at 300 K by under 2%. Twice the atoms moved Al₂O₃'s by 2%, and SiO₂'s by −1 ± 8%. VASP's force constants, with our own sum, agreed within 3% in two cells.", "cautions": ["Some of these results are doubtful; see the notes after them."], "at_300_k_w_per_m_k": 0.789, "its_standard_error_over_the_cells": 0.01, "by_cell_at_300_k_w_per_m_k": {"1": 0.792, "2": 0.756, "3": 0.828, "4": 0.801, "5": 0.795, "6": 0.764}, "thermal_diffusivity_at_300_k_mm2_per_s": 0.308, "by_temperature_w_per_m_k": {"100 K": 0.452, "150 K": 0.59, "200 K": 0.682, "250 K": 0.745, "300 K": 0.789, "400 K": 0.842, "500 K": 0.871, "600 K": 0.888}, "notes_on_the_results": {"cautions": ["In cell 6, some interpolated modes away from Γ are imaginary, and are left out."]}}, "minimum_thermal_conductivity": {"method": "Cahill and Pohl's formula, for comparison, with the speeds of sound from Voigt's averages of VASP's r²SCAN+rVV10 elastic constants. For those a learned potential proposed how the ions follow a strain.", "known_error": "For about 75 oxides and nitrides, the value at 300 K was a median 1.0 times the measured one, and 0.7 to 1.6 for eight in ten. Such cells' Young's moduli average about a fifth under the measured ones, so the speeds are probably a tenth low.", "longitudinal_and_transverse_speeds_km_per_s": [4.9, 2.58], "at_300_k_w_per_m_k": 0.93, "at_high_temperature_w_per_m_k": 1.0}, "thermodynamics": {"method": "Our harmonic sums over the same r²SCAN+rVV10 modes of our DFT code, at constant volume.", "known_error": "They weren't checked against measurements. They leave out anharmonicity, expansion, the glass transition and the configurational entropy.", "heat_capacity_j_per_g_k": {"100 K": 0.191, "150 K": 0.276, "200 K": 0.342, "250 K": 0.39, "300 K": 0.425, "400 K": 0.469, "500 K": 0.494, "600 K": 0.509}, "vibrational_entropy_at_300_k_j_per_k_and_mole_of_atoms": 21.5, "zero_point_energy_mev_per_atom": 63.9}, "vibrations": {"method": "Our sums over the same harmonic r²SCAN+rVV10 modes and Allen–Feldman diffusivities of our DFT code, with the cells pooled. A participation ratio is 1 where all atoms share a mode's energy equally.", "known_error": "They weren't checked against measurements. In four cells of various glasses, VASP's wavenumbers agreed within about 5 cm⁻¹ (root mean square). So small a cell describes the lowest band poorly, and overstates a localised mode's participation ratio.", "columns": ["per cent of the modes", "their mean diffusivity in mm²/s", "per cent of the conductivity at 300 K", "their mean participation ratio at Γ", "per cent of the infrared intensity at Γ, by the Born charges of every cell"], "by_wavenumber_per_cm": {"0 to 50": [1.8, 0.827, 6.2, 0.2, 0.3], "50 to 100": [9.0, 0.467, 17.5, 0.28, 1.2], "100 to 150": [11.9, 0.409, 19.7, 0.34, 2.6], "150 to 200": [10.1, 0.368, 14.7, 0.39, 4.2], "200 to 250": [8.9, 0.296, 10.1, 0.4, 5.8], "250 to 300": [7.7, 0.228, 6.4, 0.37, 6.2], "300 to 350": [6.6, 0.198, 4.5, 0.32, 8.5], "350 to 400": [5.6, 0.205, 3.7, 0.25, 12.1], "400 to 450": [5.8, 0.223, 3.8, 0.23, 13.7], "450 to 500": [5.7, 0.233, 3.7, 0.24, 13.0], "500 to 550": [5.6, 0.226, 3.2, 0.23, 10.4], "550 to 600": [5.8, 0.204, 2.7, 0.21, 7.8], "600 to 650": [5.2, 0.172, 1.9, 0.18, 5.2], "650 to 700": [4.5, 0.148, 1.3, 0.15, 4.5], "700 to 750": [3.9, 0.089, 0.6, 0.1, 3.0], "750 to 800": [1.3, 0.037, 0.1, 0.03, 1.2], "800 to 850": [0.5, 0.019, 0.0, 0.02, 0.3]}}, "dielectric_response": {"method": "Perturbation theory in r²SCAN+rVV10 by our DFT code, on a shifted 2×2×2 mesh, with the ions' part from the harmonic modes at Γ. One soft mode can dominate that part in a cell, so these are medians over every cell.", "known_error": "These weren't themselves checked against measurements. In 356 oxide cells both constants were a median 2% above those of a method in VASP, whose static constant erred by about 25% against measured oxides. That one was 1.6 to 1.8 times too high for five of nine films with much La or Zr, and only 0.4 to 0.6 of the four highest measured constants, those of Nb₂O₅, SrTa₂O₆, LaLuO₃ and a bismuth borate.", "electronic_dielectric_constant": 4.09, "static_dielectric_constant": 15.3, "mean_born_charges_e": {"Ga": 2.95, "In": 3.23, "O": -2.07, "Zn": 2.13}}, "run_times": ["r²SCAN+rVV10 relaxation, perturbation theory with a field and Allen–Feldman sums in our DFT code, 6 runs (101 to 103 atoms): 690 to 805 s each on 16 vCPUs (AMD EPYC)."]}